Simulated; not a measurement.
{"formula": "BaMgZnV2O8", "space_group": "Iba2", "property": "elastic stiffness", "method": {"name": "r²SCAN, from the stresses under strains of about 1% with the atoms relaxed, at 0 K", "program": "dft", "known_error": "In our tests of r²SCAN on semiconductors and insulators without moments, the bulk modulus was typically 6% from the measured one (167 crystals), and the shear modulus 4%, mostly too high (57)."}, "notes": ["The constants are the independent ones, in Voigt's notation, with x along a and y in the plane of a and b.", "The first three moduli are a polycrystal's, as Hill's means of Reuss's and Voigt's bounds, and they give the sound speeds and the Debye temperature. The hydrostatic bulk modulus is a single crystal's, in the limit of zero pressure. The minimum conductivity is Cahill's estimate of what vibrations alone would carry in the same solid fully disordered, at high temperature, and isn't the crystal's.", "An elastically stable crystal can still have unstable vibrations.", "The remaining notes are on the crystal's structure and ground state.", "In our tests on thirteen oxides of pentavalent V, the gap in r²SCAN was from 13% narrower than the measured one to 30% wider, and more often wider."], "values": {"bulk_modulus_GPa": 95.5, "shear_modulus_GPa": 48.4, "young_modulus_GPa": 124, "poisson_ratio": 0.28, "elastically_stable": true, "elastic_constants_GPa": {"C11": 147, "C12": 64.3, "C13": 64.0, "C22": 147, "C23": 80.7, "C33": 148, "C44": 51.6, "C55": 59.2, "C66": 58.9}, "density_g_per_cm3": 4.65, "hydrostatic_bulk_modulus_GPa": 95.4, "bulk_modulus_bounds_GPa": [95.4, 95.7], "shear_modulus_bounds_GPa": [47.3, 49.5], "universal_anisotropy_index": 0.24, "bulk_over_shear_modulus": 1.97, "young_moduli_along_x_y_z_GPa": [111, 96.0, 97.1], "linear_compressibilities_along_x_y_z_per_TPa": [3.93, 3.29, 3.26], "longitudinal_sound_speed_km_per_s": 5.87, "transverse_sound_speed_km_per_s": 3.23, "mean_sound_speed_km_per_s": 3.6, "debye_temperature_K": 461, "minimum_lattice_thermal_conductivity_W_per_m_K": 1.3}, "structure": {"cell": {"a": 8.422, "b": 12.449, "c": 12.438}, "sites": [["Ba", "8c", 0.1247, 0.2499, 0], ["Mg", "8c", 0.1262, 0.0819, 0.33], ["Zn", "8c", 0.1241, 0.4179, 0.6664], ["V", "4a", 0, 0, 0.0791], ["V", "4b", 0, 0.5, 0.4187], ["V", "8c", 0.249, 0.1697, 0.7496], ["O", "8c", 0.0966, 0.0867, 0.4969], ["O", "8c", 0.0972, 0.4127, 0.5007], ["O", "8c", 0.1171, 0.0908, 0.8219], ["O", "8c", 0.1179, 0.4074, 0.1757], ["O", "8c", 0.1328, 0.0732, 0.1574], ["O", "8c", 0.1319, 0.4269, 0.8409], ["O", "8c", 0.1517, 0.2512, 0.662], ["O", "8c", 0.1548, 0.2478, 0.3363]], "relaxed_in": "r²SCAN", "starting_structure": "a calculated one from the Materials Project"}, "ground_state": {"method": "r²SCAN", "program": "dft", "energy_above_hull_meV_per_atom": 0, "magnetic_order": "none"}, "run_times": {"this_property": ["r²SCAN relaxation in a fixed cell for the elastic constants, 7 runs (52 atoms, 32 k-points): from 39 s (6 steps) to 2.5 min (5 steps) on 16 vCPUs, summing to 11 min."]}}